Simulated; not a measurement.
{"formula": "AgMnF4", "space_group": "P2_1/c", "property": "lattice thermal conductivity", "of": {"temperature_K": 600}, "method": {"name": "the phonons' Boltzmann equation with three-phonon, four-phonon and isotope scattering but none by spins, and wave-like tunnelling between branches, on forces from r²SCAN+U", "program": "The DFT code, phono3py 4.13 and FourPhonon 1.3, with our own scripts for the force constants", "known_error": "In our tests near 300 K, some in PBEsol, crystals that were too anharmonic for this method or had imaginary modes came out at 0.3 to 4 times the measured value."}, "notes": ["The crystal is taken as perfectly ordered, and any mixing of its elements on one kind of site, as in a solid solution, would usually lower the conductivity, and greatly if their masses differ widely.", "The forces are those of the ferromagnetic state that was calculated, at 0 K. Heat that the spins carry is left out, and so is their scattering of phonons. That scattering would lower the lattice's part, above all where the spins are disordered. In our test at 300 K, MnF₂, MnO and MnTe, and NiO and Fe₂O₃ with a U, came out at 0.7 to 1.4 times their measured conductivities, but Cr₂O₃ at 3.4 times.", "Wavevectors q are in the reciprocal axes of the conventional cell.", "The remaining notes are on the crystal's structure and ground state.", "In our tests on five chlorides and bromides, the gap in r²SCAN with a U was up to 1.5 eV too narrow. We have tested no fluoride, whose gap may be several eV too narrow.", "r²SCAN+U can choose the wrong magnetic order, or give one to a crystal that really has none."], "caution": "Some of these results are doubtful; see the notes after them.", "values": {"conductivity_W_per_m_K": null}, "structure": {"cell": {"a": 5.61, "b": 5.257, "c": 5.319, "beta": 95.07}, "sites": [["Ag", "2a", 0, 0, 0], ["Mn", "2d", 0.5, 0, 0.5], ["F", "4e", 0.2012, 0.1307, 0.4064], ["F", "4e", 0.3809, 0.8303, 0.7744]], "relaxed_in": "r²SCAN+U (U = 1.7 eV on Mn)", "starting_structure": "a calculated one, made by putting other elements into a structure from the Materials Project or the Crystallography Open Database and relaxing it with the learned potential PET-OMat"}, "ground_state": {"method": "r²SCAN+U", "program": "dft", "energy_above_hull_meV_per_atom": 0, "magnetic_order": "ferromagnetic", "kind_of_order_is_decided_in_this_method": false}, "notes_on_the_results": {"notes": ["The conductivity isn't settled, since at 600 K the calculated widths of its phonons are on average 29.8% of their frequencies, counting none as over 100%, and we trust this perturbation theory only up to 8%. Without four-phonon scattering, whose calculated rates are unsure once they are so high, the mean width would be 13.5%. The fitted force constants give no imaginary phonon.", "The solution itself came to 0.65 W/(m K), as a mean over directions. That and the figures below may be far off, and count as no values. In our tests, crystals that were too anharmonic mostly came out at 0.4 to 0.9 times their measured conductivities, but CuI at 4 times. The force constants were fitted to the forces in 118 randomly displaced supercells, with Born charges found by perturbation theory with PBEsol+U, on the crystal as relaxed in that, with a U of 3.9 eV on Mn.", "By direction, the solution came to 0.63 W/(m K) along a, 0.66 along b and 0.68 along c, and its principal values are 0.62, 0.66 and 0.69. The lowest lies 21° from a.", "The heat capacity is 3.06 MJ/(m³ K). In displacements as large as classical thermal motion's, the cubic forces are 30% of the harmonic ones. The strongest bonds set that figure, which says little of a loosely held atom. Over all the modes, most of which carry little heat, the phonons' widths are on average 29.8% of their frequencies, and would be 13.5% without four-phonon scattering. Four-phonon collisions make 52% of the scattering of those that carry the heat.", "Half of the heat is carried by phonons below 152 cm⁻¹, and nine tenths below 596, in a spectrum that reaches 639 and whose widest gap runs from 310 to 371. Half is carried by free paths of over 0.21 nm, in modes that hold 11% of the heat capacity. Half is carried by phonons that are faster than 1.4 km/s, and half by those that live longer than 0.16 ps. These medians follow whichever modes still carry the heat, so more scattering can raise them.", "By frequency, in steps of 100 cm⁻¹ from zero, the shares of the heat are 36, 23, 14, 2, 5, 11 and 9%. By branch, counted from the lowest at each wavevector, the first 6 carry 5, 7, 4, 4, 5 and 4%, and the other 30 together 72%.", "These are the 8 modes with the largest shares of the heat on this mesh of 729 wavevectors, each with its number of equivalent wavevectors, its frequency, speed and lifetime, and their joint share: branch 2 at q = (0, 1/9, 0), ×2, 20 cm⁻¹, 2.6 km/s, 2.5 ps, 1.7%; branch 1 at q = (1/9, 0, −1/9), ×2, 17 cm⁻¹, 2.6 km/s, 2.6 ps, 1.4%; branch 2 at q = (1/9, 1/9, 0), ×4, 23 cm⁻¹, 2.8 km/s, 0.93 ps, 1.1%; branch 36 at q = (0, 0, 1/9), ×2, 608 cm⁻¹, 7.9 km/s, 0.29 ps, 0.8%; branch 1 at q = (0, 1/9, 1/9), ×4, 16 cm⁻¹, 2.1 km/s, 1.1 ps, 0.8%; branch 2 at q = (0, 1/9, 1/9), ×4, 21 cm⁻¹, 1.8 km/s, 1.2 ps, 0.7%; branch 34 at q = (0, 0, 1/9), ×2, 564 cm⁻¹, 9.6 km/s, 0.14 ps, 0.6%; branch 1 at q = (0, 0, 1/9), ×2, 11 cm⁻¹, 1.9 km/s, 1.6 ps, 0.6%. The modes nearest Γ also stand for the longer waves that the mesh misses, so their shares, and those of the lowest frequencies, depend on the mesh. The four-phonon rates are sampled at random, so the lifetime and share of a mode that is scattered mostly that way can be far off.", "It would be 39% higher without four-phonon scattering, the same with one isotope of each element, and the same by relaxation times. Tunnelling between modes gives 78% of it, or 0.51 W/(m K), which is left out of the shares of the heat above. In grains of 100 nm, whose walls scatter every phonon, it is 0.65 W/(m K), or 100% as much. That includes 0.51 W/(m K) of tunnelling, which was calculated again with the walls' scattering added to the modes' widths. Of the heat in those grains, tunnelling aside, half is carried below 153 cm⁻¹ and nine tenths below 596, and the lowest three branches carry 15%. With tunnelling, the conductivity within such a grain is 0.63 W/(m K) along a, 0.65 along b and 0.67 along c. Tunnelling isn't calculated again for the mean values without four-phonon scattering and with one isotope of each element, but is held at 0.51 W/(m K).", "By the fitted force constants, the lowest optical mode at Γ is 32 cm⁻¹, with 86% of its kinetic energy on Ag; and the lowest mode of the waves that double the cell, at q = (1/2, 1/2, 1/2), is 25 cm⁻¹, with 92% of its kinetic energy on Ag. Under 40 cm⁻¹ the fit can be off by tens of cm⁻¹, and can hide a weak instability. A mode can be low because its atoms are heavy, so these shares needn't show which atom is held most loosely.", "At 600 K its phonons are strongly damped. Heat then also shifts their frequencies, which is left out, and can change the value by a third or more.", "A separate calculation of its harmonic spectrum, by frozen waves, found no imaginary mode at its own wavevectors.", "The remaining notes are on the crystal's structure and ground state.", "The crystal's relaxation moved far from the starting structure.", "The magnetic order is undecided, since the lowest states are too close to rank with confidence.", "The gap depends on the order: in r²SCAN+U and on the same k-points, another state, with opposed spins and no net moment, has a gap that is 0.19 eV wider."]}, "run_times": {"this_property": ["Drawing of randomly displaced supercells: 1 s on 4 vCPUs (AMD EPYC).", "r²SCAN+U single point, 122 runs (spin-polarised): from 14 s (36 atoms, 9 k-points) to 61 s (60 atoms, 24 k-points) on 16 vCPUs (AMD EPYC), summing to 57 min.", "PBEsol+U single point, 6 runs (12 atoms, spin-polarised): from 7 s (36 k-points, light settings) to 29 s (256 k-points) on 4 vCPUs (AMD EPYC), summing to 90 s.", "PBEsol+U search for the lowest filling of the orbitals, 2 runs (12 atoms, 3×3×3 k-mesh, spin-polarised, light settings): 6 s each on 4 vCPUs (AMD EPYC).", "PBEsol+U relaxation (12 atoms, 120 k-points, spin-polarised, 7 steps): 19 s on 16 vCPUs (AMD EPYC).", "PBEsol+U single point with band energies, 3 runs (12 atoms, 250 k-points, spin-polarised): from 8 s (bands at 27 k-points) to 15 s (bands at 242 k-points) on 16 vCPUs (AMD EPYC), summing to 35 s.", "PBEsol+U DFPT permittivity and Born charges with their ground state (12 atoms, 150 k-points, further k-points of its own for the field's response, spin-polarised): 52 s on 16 vCPUs (AMD EPYC).", "phono3py and FourPhonon, phonon Boltzmann transport with three-phonon scattering and randomly sampled four-phonon processes, after a fit of force constants to given forces (12 atoms, 729 three-phonon q-points): 5.2 min on 16 vCPUs (AMD EPYC).", "Together these used 17 vCPU-hours."]}}